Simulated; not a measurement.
{"formula": "Rh6Cu5Sb", "space_group": "Cmmm", "property": "magnetic ground state among collinear orders", "method": {"name": "r²SCAN", "program": "dft", "known_error": "On metals with no moment on V to Ni or in an f shell in our tests, it told rightly whether a magnet has a net moment or is an antiferromagnet in 4 of 7, gave moments to 7 of 18 that have no magnetic order, and made weak magnets' moments several times too large. Its competing phases and elements may have used any of our builds. Put on one zero, their energies agreed within 0.13 meV per atom in nine of ten, but about one magnetic run in fifty ended in another state."}, "notes": ["The moments are spins alone, and a site's is that within a sphere whose radius is about 0.4 of its atom's shortest bond.", "A label such as Rh1 counts that element's sites, in the structure's order.", "The values with spin–orbit coupling rest on a further run, with no atom moved and the spins started along c. All the others leave it out.", "The magnetic orders were compared without spin–orbit coupling, which is strong on Rh, and can change which is lowest."], "caution": "Some of these results are doubtful; see the notes after them.", "structure": {"cell": {"a": 4.233, "b": 12.692, "c": 5.971}, "sites": [["Rh", "4k", 0, 0, 0.2481], ["Rh", "8n", 0, 0.3311, 0.2429], ["Cu", "2b", 0.5, 0, 0], ["Cu", "4i", 0, 0.1636, 0], ["Cu", "4j", 0, 0.1723, 0.5], ["Sb", "2c", 0.5, 0, 0.5]], "relaxed_in": "r²SCAN", "starting_structure": "a calculated one from the Alexandria database"}, "values": {"magnetic_order": "ferromagnetic", "kind_of_order_is_decided_in_this_method": true, "net_moment_μB_per_formula_unit": 2.98, "magnetisation_T": 0.22, "site_moments_μB": {"Rh1": 0.29, "Rh2": 0.47, "Cu1": 0.07, "Cu2": 0.15, "Cu3": 0.14}, "spin_polarisation_at_fermi_level_percent": -42, "with_spin_orbit": {"sizes_of_spin_moments_μB": {"Rh": {"from": 0.37, "to": 0.54}, "Cu": 0.15}, "net_spin_moment_μB_per_formula_unit": 3.55}, "without_it_on_the_same_k_points": {"sizes_of_spin_moments_μB": {"Rh": {"from": 0.39, "to": 0.56}, "Cu": 0.16}, "net_spin_moment_μB_per_formula_unit": 3.69}, "list_of_orders": [{"order": "parallel spins", "energy_meV_per_magnetic_atom": 0}, {"order": "no moments", "energy_meV_per_magnetic_atom": 12.3}]}, "ground_state": {"method": "r²SCAN", "program": "dft", "energy_above_hull_meV_per_atom": 80}, "notes_on_the_results": {"notes": ["By their coarse meshes of k-points, the list's energies can be several meV off.", "The polarisation is averaged over about 0.1 eV, and is negative since it favours the minority spin.", "DFT often gives a metal weak moments that the real one lacks, so this one's may not be real.", "This is the lowest state found from 26 collinear starts. The list's distances and energies, per Rh, are from rougher runs with fewer k-points, on the structure relaxed from parallel spins. With the two compared states relaxed and with the full k-points, the best other state lies 7.8 meV per Rh higher."]}}